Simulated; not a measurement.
{"formula": "Sr6SeS5", "space_group": "C2/m", "property": "point defect", "of": {"defect": "F on Se's site"}, "method": {"name": "r²SCAN+rVV10 supercell at one k-point, searched from several starting structures in PBEsol, corrected for its size, and set against HSE06's band edges", "program": "VASP 6.6.1, with our DFT code for the band edges and the permittivity, and pydefect 0.10.1 for the correction"}, "notes": ["Charges from +1 to −1 were calculated, in a supercell of 48 atoms whose images lie 11.3 Å apart. There, at one mean-value k-point, away from Γ, VASP relaxed eleven defect structures with PBEsol, and then, with r²SCAN+rVV10, the best at each charge that the defect held. A relaxation stops, often at its first step in the second functional, once it is predicted to gain under 4 meV more in the first or 8 meV in the second, and that gain is counted. One that runs out of steps may have up to 50 meV left. The size correction (after Kumagai and Oba) uses a static permittivity of 10.3.", "The remaining notes are on the crystal's structure and ground state.", "The gap in r²SCAN+rVV10 is typically 20 to 30% too narrow, by our tests."], "caution": "Some of these results are doubtful; see the notes after them.", "structure": {"cell": {"a": 7.416, "b": 12.844, "c": 7.414, "beta": 109.48}, "sites": [["Sr", "4i", 0.2543, 0, 0.7466], ["Sr", "8j", 0.2464, 0.3306, 0.7477], ["Se", "2a", 0, 0, 0], ["S", "2d", 0, 0.5, 0.5], ["S", "4g", 0, 0.3333, 0], ["S", "4h", 0, 0.1659, 0.5]], "relaxed_in": "r²SCAN+rVV10", "starting_structure": "a calculated one from the Alexandria database"}, "values": {"host_band_gap_eV": 3.35, "stable_charges": [1, 0], "transition_levels": [{"charges": "+1/0", "above_valence_band_eV": 3.21, "below_conduction_band_eV": 0.14}], "formation_energy_with_fermi_level_at_valence_band_top_eV": {"+1": -2.04, "0": 1.18, "-1": 4.96}, "formation_energy_with_fermi_level_in_mid_gap_eV": -0.36, "growth_for_these_energies": {"favours_the_defect": "most", "chemical_potentials_from_elements_at_0_K_eV": {"F": -6.42, "Se": -4.78}, "in_equilibrium_with": ["elemental Sr", "solid SrSe from the Materials Project", "solid SrF₂ from the Materials Project"]}, "unpaired_electrons": {"+1": 0, "0": 1}}, "ground_state": {"method": "r²SCAN+rVV10", "program": "our DFT code", "energy_above_hull_meV_per_atom": 4, "magnetic_order": "none"}, "notes_on_the_results": {"notes": ["Aligned by the mean electrostatic potential, HSE06's valence-band top lies 0.38 eV below r²SCAN+rVV10's, and its conduction-band bottom 0.21 eV above r²SCAN+rVV10's, whose gap is 2.76 eV with the supercell's settings. Unless it is said below, a deep level stays put while those edges move, so its depth changes by that edge's shift.", "No negative state was found to be stable in the gap (though the crossing (0/−1) lies only 0.43 eV inside the conduction band).", "At a charge of +1, it has 3 Sr at 2.63 to 2.67 Å, where Se had 6 Sr at 3.07 Å (of which 3 Sr are now 3.54 Å away), and lies 0.6 Å off the site. At a charge of 0, with one unpaired electron and 68% of the atoms' spin on three Sr and one F, it has 3 Sr at 2.44 Å, where Se had 6 Sr at 3.07 Å (of which 3 Sr are now 3.94 Å away), and lies 1.3 Å off the site.", "At a charge of −1 it or the atoms near it can rearrange, but the best such structure that was found misses being stable by 0.43 eV where it comes nearest: it has 4 Sr at 2.41 to 2.66 Å and 1 S at 2.94 Å, where Se had 6 Sr at 3.07 Å (of which 3 Sr are now 4.77 Å away), and lies 2.3 Å off the site.", "These energies put the crystal 4 meV per atom above its competing phases of other formulas, which is within the functional's error, so it is taken as level with them, which narrows the chemical potentials' range or fixes them.", "At a charge of −1 the extra electrons spread widely from each of the search's usual starting structures that settled in PBEsol, whose conduction band lies too low. So three distorted starting structures were relaxed again at a k-point where that band lies 0.40 eV higher. The lowest structure that kept those electrons localised was relaxed in r²SCAN+rVV10 at the usual k-point, and kept them there too.", "F₂ is taken as no richer than at 1000 K and 1 bar, and all else is at 0 K. With the Fermi level less than 2.04 eV above the valence-band top its energy is below zero, so it would form until it had pushed the Fermi level back.", "Only the nearest neighbours are listed, so longer bonds may be left out. HSE06 often makes so wide a gap too narrow, by a few tenths of an eV or, in the widest, by over 2 eV, so levels may lie further from one edge or both than is given, and one just inside the true gap may be missed. The edges' error also passes into the formation energies of charged states, and of those with a shallow or localised carrier."], "on_the_method": {"known_error": "Twenty donors' levels were 0.15 eV from measured ones on average, but the seven deeper than 0.1 eV were 0.4 off and the worst 1.4; formation energies were 0.5 eV off for Schottky and Frenkel pairs, nearly all in halides, and a like calculation of neutral oxygen vacancies was 0.8 eV off."}}, "run_times": {"this_property": ["Our DFT code, r²SCAN single point, 2 runs (12 atoms): 9 s (3×3×3 k-mesh) and 21 s (5×5×5 k-mesh) on 4 vCPUs (AMD EPYC).", "Our DFT code, r²SCAN single point with band energies (12 atoms, 3×3×3 k-mesh, bands at 77 k-points): 9 s on 16 vCPUs (AMD EPYC).", "Our DFT code, r²SCAN single point with band energies, 2 runs (12 atoms, 3×3×3 k-mesh): 11 s (bands at 17 k-points) and 13 s (bands at 18 k-points) on 4 vCPUs (AMD EPYC).", "Our DFT code, HSE06 single point with band energies, 2 runs (12 atoms, 3×3×3 k-mesh): 45 s (bands at 3 k-points) and 54 s (bands at 1 k-point) on 16 vCPUs (AMD EPYC).", "Our DFT code, r²SCAN single point with band energies (12 atoms, 4×4×4 k-mesh, bands at 4 k-points): 11 s on 4 vCPUs (AMD EPYC).", "Our DFT code, r²SCAN DFPT Γ-point phonons, permittivity and Born charges with their ground state (12 atoms, 3×3×3 k-mesh, further k-points of its own for the field's response): 36 s on 16 vCPUs (AMD EPYC).", "pydefect, finite-size charge corrections, 10 runs: 2 to 3 s each on 4 vCPUs (Intel Xeon), summing to 21 s.", "Its runs, timed or not, include those on the perfect crystal, and any on an element, but not those behind its hull of competing phases."]}}